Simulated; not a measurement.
{"formula": "CaEuFeSbO6", "space_group": "Pm", "property": "electric field gradients and quadrupole couplings", "method": {"name": "r²SCAN+U (U = 2.5 eV on Fe)", "program": "dft", "known_error": "In our tests on 74 crystals, none a known magnet or with a U, 83 quadrupole couplings lay typically 10% from the measured ones, but small ones can be far off, and in four salts with nearly degenerate d orbitals Fe's Mössbauer splittings were mostly 1.6 to 3 times too large."}, "notes": ["The gradients are for atoms at rest. Vzz is the tensor's principal value of largest size. A coupling is the size of eQVzz/h, for the isotope's tabulated quadrupole moment Q (Stone, IAEA, INDC(NDS)-0833, 2021). A site's number counts its element's sites in the structure's order.", "Spin–orbit coupling is left out, which can move the gradients at and beside Eu and Sb. In our tests it moved some heavy elements' by next to nothing, and Bi's in Bi₂Se₃ by over half.", "The gradients are those of the magnetic state, whose order, uneven filling of the orbitals or slight distortion can give a site a gradient or an asymmetry that the structure's symmetry forbids. Where it makes a site's atoms differ, the largest is given. An NQR line leaves out the hyperfine field of that order, which would split it.", "The remaining notes are on the crystal's structure and ground state.", "r²SCAN puts Eu's filled 4f levels too high, which narrows the gap of a compound of divalent Eu or closes it, and its volume can be 5% too small. It also binds trivalent Eu too weakly, by about 0.6 eV for each Eu atom beyond its usual error, in our test against measurement.", "r²SCAN+U can choose the wrong magnetic order, or give one to a crystal that really has none.", "With a U, an order of the d orbitals can distort a crystal far more than it really does."], "caution": "Some of these results are doubtful; see the notes after them.", "values": {"sites": {"Ca1": {"Vzz_1e21_V_per_m2": -2.44, "asymmetry": 0.37, "isotope": "43Ca", "quadrupole_coupling_size_MHz": 2.4, "highest_NQR_line_MHz": 0.508}, "Ca2": {"Vzz_1e21_V_per_m2": -2.48, "asymmetry": 0.41, "isotope": "43Ca", "quadrupole_coupling_size_MHz": 2.45, "highest_NQR_line_MHz": 0.516}, "Eu1": {"Vzz_1e21_V_per_m2": null}, "Eu2": {"Vzz_1e21_V_per_m2": null}, "Fe1": {"Vzz_1e21_V_per_m2": -0.97, "asymmetry": 0.4}, "Fe2": {"Vzz_1e21_V_per_m2": 17.3, "asymmetry": 0.44}, "Sb1": {"Vzz_1e21_V_per_m2": 8.02, "asymmetry": 0.24, "Vzz_axis": "towards a neighbouring O", "isotope": "121Sb", "quadrupole_coupling_size_MHz": 105, "highest_NQR_line_MHz": 31.2}, "Sb2": {"Vzz_1e21_V_per_m2": -9.96, "asymmetry": 0.14, "Vzz_axis": "towards a neighbouring O", "isotope": "121Sb", "quadrupole_coupling_size_MHz": 131, "highest_NQR_line_MHz": 39.1}, "O1": {"Vzz_1e21_V_per_m2": 8.29, "asymmetry": 0.16, "isotope": "17O", "quadrupole_coupling_size_MHz": 5.13, "highest_NQR_line_MHz": 1.53}, "O2": {"Vzz_1e21_V_per_m2": 8.37, "asymmetry": 0.01, "isotope": "17O", "quadrupole_coupling_size_MHz": 5.18, "highest_NQR_line_MHz": 1.55}, "O3": {"Vzz_1e21_V_per_m2": 8.94, "asymmetry": 0.05, "isotope": "17O", "quadrupole_coupling_size_MHz": 5.54, "highest_NQR_line_MHz": 1.66}, "O4": {"Vzz_1e21_V_per_m2": 9.0, "asymmetry": 0.21, "isotope": "17O", "quadrupole_coupling_size_MHz": 5.57, "highest_NQR_line_MHz": 1.66}, "O5": {"Vzz_1e21_V_per_m2": 8.12, "asymmetry": 0.09, "isotope": "17O", "quadrupole_coupling_size_MHz": 5.03, "highest_NQR_line_MHz": 1.51}, "O6": {"Vzz_1e21_V_per_m2": 8.03, "asymmetry": 0.09, "isotope": "17O", "quadrupole_coupling_size_MHz": 4.97, "highest_NQR_line_MHz": 1.49}, "O7": {"Vzz_1e21_V_per_m2": 7.93, "asymmetry": 0.13, "isotope": "17O", "quadrupole_coupling_size_MHz": 4.91, "highest_NQR_line_MHz": 1.47}, "O8": {"Vzz_1e21_V_per_m2": 8.15, "asymmetry": 0.12, "isotope": "17O", "quadrupole_coupling_size_MHz": 5.05, "highest_NQR_line_MHz": 1.51}}}, "structure": {"cell": {"a": 5.561, "b": 5.581, "c": 7.877, "beta": 90.22}, "sites": [["Ca", "1a", 0, 0, 0], ["Ca", "1b", 0.499, 0.5, 0.493], ["Eu", "1a", 0.0321, 0, 0.4953], ["Eu", "1b", 0.5333, 0.5, 0.0016], ["Fe", "1a", 0.5184, 0, 0.7469], ["Fe", "1b", 0.0179, 0.5, 0.2459], ["Sb", "1a", 0.5181, 0, 0.2466], ["Sb", "1b", 0.0183, 0.5, 0.7465], ["O", "1a", 0.4215, 0, 0.999], ["O", "1a", 0.6077, 0, 0.4957], ["O", "1b", 0.1124, 0.5, 0.9854], ["O", "1b", 0.9177, 0.5, 0.5089], ["O", "2c", 0.269, 0.2536, 0.6934], ["O", "2c", 0.2786, 0.2464, 0.2987], ["O", "2c", 0.7641, 0.2411, 0.1958], ["O", "2c", 0.7746, 0.248, 0.8013]], "relaxed_in": "r²SCAN+U (U = 2.5 eV on Fe)", "starting_structure": "a calculated one from the Alexandria database"}, "ground_state": {"method": "r²SCAN+U", "program": "dft", "energy_above_hull_meV_per_atom": 29, "magnetic_order": "ferrimagnetic"}, "notes_on_the_results": {"notes": ["In 10²¹ V/m², Vzz comes out as −7.83 (asymmetry 0.84) at Eu1 and −7.67 (asymmetry 0.74) at Eu2. That isn't given as a value, since the f shell isn't half full, and this calculation can't be relied on for which of its orbitals are filled.", "By Löwdin's projections, Sb1's p orbital along the axis of Vzz holds 0.60 electrons, and the two across it 0.60 each on average; Sb2's p orbital along the axis of Vzz holds 0.60 electrons, and the two across it 0.60 each on average. These counts move charge from anions to cations, so they compare only between sites with like neighbours, and to about 0.03 electron. In our tests an imbalance of under 0.2 electron followed the gradient poorly.", "At Ca1, Ca2, Fe1, Fe2, O1, O2, O3, O4, O5, O6, O7 and O8, a coarser mesh of k-points may change the gradient by up to a quarter, or by 0.04 × 10²¹ V/m² where it is small.", "Where the asymmetry is near 1, Vzz's sign and axis say little.", "The remaining notes are on the crystal's structure and ground state.", "The crystal's relaxation began in space group F-43m with 10 atoms in the primitive cell, and didn't keep that symmetry.", "Its Eu has a moment of about 6 μB, which marks it as trivalent, or nearly so. The real trivalent ion has no moment in its ground state, since its orbital moment, which is left out here, cancels its spin. r²SCAN+U also puts its one empty majority-spin 4f level at or just above the Fermi level, which closes any real gap or makes it far too narrow.", "The electrons with a U may settle in several states, and this is the lowest that a search found in this cell.", "The crystal comes out as a metal with its U, which suits insulators: a U favours moments, and an order of charges or orbitals that would open a gap can be missed."]}, "run_times": {"this_property": ["r²SCAN+U single point with electric field gradients, 2 runs (20 atoms, spin-polarised): 10 min (378 k-points) and 23 min (768 k-points) on 16 vCPUs (Intel Xeon).", "r²SCAN+U single point (20 atoms, 378 k-points, spin-polarised): 9.3 min on 32 vCPUs (Intel Xeon).", "Together these used 14 vCPU-hours."]}}